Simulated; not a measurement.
{"formula": "AgAu5Zn", "space_group": "P4/mmm", "property": "relaxed structure and formation energy", "method": {"name": "r²SCAN", "program": "dft", "known_error": "On alloys and other crystals with few anions or none in our tests, it missed measured formation enthalpies by 0.05 eV per atom and volumes by 1.5% on average. Its competing phases and elements may have used any of our builds. Put on one zero, their energies agreed within 0.13 meV per atom in nine of ten, but about one magnetic run in fifty ended in another state."}, "notes": ["A learned potential took the relaxation's first steps, and DFT finished it. No distortion of lower symmetry was looked for, except any that an order of spins or orbitals brings, so the crystal may be unstable against one.", "The values with spin–orbit coupling rest on a further run, with no atom moved. All the others leave it out.", "The hull is built from a list of measured and predicted phases of these elements, in the same method. Most of those were relaxed by a learned potential and then loosely by DFT, which in a few left the potential's cell as it was.", "In our tests the cohesive energies of 22 transition metals missed by 0.4 eV per atom on average, and a compound carries its elements' errors in proportion.", "The states at the Fermi level are averaged over about 0.1 eV.", "A label such as Au1 counts that element's sites, in the structure's order.", "The formation energy is relative to fcc Ag, fcc Au and hcp Zn.", "Our list of phases has no other structure of this formula, so none was compared."], "structure": {"cell": {"a": 4.076, "c": 7.505}, "sites": [["Ag", "1a", 0, 0, 0], ["Au", "1c", 0.5, 0.5, 0], ["Au", "4i", 0, 0.5, 0.2817], ["Zn", "1d", 0.5, 0.5, 0.5]], "relaxed_in": "r²SCAN", "before_relaxation": {"source": "a calculated one from the Alexandria database", "space_group": "P4/mmm", "cell": {"a": 4.157, "c": 7.456}, "sites": [["Ag", "1a", 0, 0, 0], ["Au", "1c", 0.5, 0.5, 0], ["Au", "4i", 0, 0.5, 0.2826], ["Zn", "1d", 0.5, 0.5, 0.5]]}}, "values": {"formation_energy_eV_per_atom": -0.08, "energy_above_hull_meV_per_atom": 33, "cohesive_energy_eV_per_atom": 3.15, "band_gap_eV": 0.0, "states_at_fermi_level_per_eV_per_atom": 0.29, "unenhanced_sommerfeld_coefficient_mJ_per_K2_per_mol_of_atoms": 0.69, "density_g_per_cm3": 15.42, "volume_Å3_per_atom": 17.82, "magnetic_order": "none", "formation_energy_with_spin_orbit_eV_per_atom": -0.08, "band_gap_with_spin_orbit_eV": 0.0, "states_at_fermi_level_with_spin_orbit_per_eV_per_atom": 0.3, "dimensions_of_bonding": 3, "is_polar": false, "nearest_neighbours_Å": {"Au–Zn": 2.62, "Ag–Au": 2.88}, "neighbours": {"Ag": "12 Au (4 at 2.88 and 8 at 2.94 Å) [cuboctahedron]", "Au1": "4 Ag at 2.88 Å and 8 Au at 2.94 Å [cuboctahedron]", "Au2": "2 Zn at 2.62 Å (102° apart), 7 Au (4 at 2.88, 2 at 2.94 and 1 at 3.28 Å) and 2 Ag at 2.94 Å", "Zn": "8 Au at 2.62 Å [cube]"}, "lowest_mixture_of_other_formulas": [{"formula": "Au3Zn", "space_group": "Cmce", "share_of_atoms": 0.571, "formation_energy_eV_per_atom": -0.149, "structure_is_from": "the Materials Project"}, {"formula": "Ag2Au3", "space_group": "P4/m", "share_of_atoms": 0.238, "formation_energy_eV_per_atom": -0.071, "structure_is_from": "OQMD"}, {"formula": "AgAu3", "space_group": "Pm-3m", "share_of_atoms": 0.191, "formation_energy_eV_per_atom": -0.06, "structure_is_from": "the Materials Project"}], "energy_above_that_mixture_meV_per_atom": 33}, "notes_on_the_results": {"notes": ["No lower state came from starting with parallel spins."]}, "run_times": {"relaxation_and_ground_state": ["The learned potential PET-MAD, first guess at the structure, which DFT may not use (7 atoms): 12 s on 4 vCPUs (Intel Xeon).", "r²SCAN single point, 5 runs (7 atoms): from 8 s (64 k-points, spin-polarised) to 12 s (720 k-points) on 4 vCPUs (AMD EPYC), summing to 50 s.", "r²SCAN relaxation (7 atoms, 294 k-points, 6 steps): 15 s on 4 vCPUs (AMD EPYC).", "r²SCAN single point with band energies (7 atoms, 384 k-points, bands at 160 k-points): 20 s on 4 vCPUs (AMD EPYC).", "r²SCAN single point with density of states (7 atoms, 144 k-points, 1,152-point k-mesh for the density of states): 16 s on 4 vCPUs (AMD EPYC).", "r²SCAN+SOC single point with density of states (7 atoms, 144 k-points, 1,152-point k-mesh for the density of states): 16 s on 16 vCPUs (AMD EPYC).", "Together these used 12 vCPU-minutes."]}}